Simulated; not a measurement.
{"conductor": "Ir (fcc)", "boundary": "Σ5 (310)[001] symmetric tilt boundary", "disorientation_deg": 36.9, "guest": "Ru", "series": ["The resistance that guests add to the Σ5 (310)[001] symmetric tilt boundary of Ir (fcc)", "The resistance that Ru adds to conductors' grain boundaries"], "method": "Landauer transmission at zero bias between two semi-infinite perfect crystals, from plane-wave PAW DFT in our DFT code, in r²SCAN, PBEsol, LAK (the meta-GGA of Lebeda, Aschebrock and Kümmel) and PBEsol+SOC (with spin–orbit coupling), all on one structure. The junction's potential comes from a slab of 82 atoms, with about 15 Å or more of each crystal, k-points that span 38 Å or more, a Gaussian smearing of 0.1 eV and no search for lower electronic states. Each crystal's potential comes from a bulk run of its own. The plane waves fade out smoothly around 570 eV in r²SCAN, 360 eV in PBEsol, 570 eV in LAK and 360 eV in PBEsol+SOC. The conductance per area, G, is averaged over the electrons' energies at 300 K, with the atoms at rest, and is summed over 827 inequivalent k-points in r²SCAN, which the program refined. With G₁ and G₂ the perfect crystals' ballistic conductances, the specific resistance is 1/G − (1/G₁ + 1/G₂)/2, a formula that takes the arriving electrons' directions to be randomised. 1 fΩ m² is 10⁻¹⁵ Ω m². Those sizes and methods are of the cell with 4.28 guests per nm². The clean boundary has the same cutoffs, in its own repeat.", "structure_found_by": "The clean boundary is flat, ordered and at 0 K. 1,660 trials on interatomic potentials, ranked by the learned potential PET-MAD, proposed its forms. r²SCAN relaxed the best in a periodic bicrystal, whose boundaries are about 14 Å apart, and this is the lowest that ended soundly, or the simplest that ties with it. It was then set between two perfect crystals at r²SCAN's lattice, which were held at the offset of that bicrystal's grains, and r²SCAN relaxed the 20 Å between them again, in a slab with about 7 Å or more of each. At 1.07 guests per nm², a learned potential proposed the guest's sites, r²SCAN relaxed 6 of them, and the lowest sound one was taken. Each denser cell starts from that site in a smaller repeat, with no new search, so it needn't be the lowest form at its coverage, and whether it would form wasn't calculated. Every cell was relaxed as a bicrystal with guests at one of its two boundaries, whose grains could part and slide, and then between perfect crystals as the clean one was. The guests are an ordered array, and not a random one. The dilute guest had no moment over 0.1 μB, so no cell has spin.", "tests": "On 15 ordered grain boundaries in 11 conductors, 25 Å of each crystal in the slab changed the resistance by at most 0.5%. Relaxing a region about 10 Å thicker around each of those boundaries changed its resistance by at most 2%. As a second code, SIESTA with TBtrans repeated 200 of our smaller ordered boundaries in PBEsol, on the same structures and by the same formula. Of those, 95 had a guest, and 183 were drawn at random. It gave no result on 2 more. Our DFT code's whole resistance differed from SIESTA's by a median 1.3%, and by at most 20%. In seven null tests, in which the guest was the host's own atom in a shaken supercell, the resistance came within 1.5% of the clean boundary's, and our margin for a real change is twice that. Without the refined run, what the guests add in the main method moved by a median 0.2% of the clean boundary's resistance, and by at most 3%, in 51 cells of 19 cases. A null test at copper's coherent twin was then 3.6% off, so without that run the margin is 7% at a boundary that reflects under a tenth.", "lab_check": "We found no usable measurement of what a known amount of an impurity adds to a boundary's resistance. On elemental metals' clean boundaries this method missed its lab check, as in earlier studies, since real polycrystals resisted up to several times as much.", "the_dilute_site": {"about": "In r²SCAN, PBEsol and RPBE, on r²SCAN's structures, scaled to each method's lattice, at a fixed length and at 0 K. A negative energy favours the boundary over the guest's lowest site in the bulk. In 20 tests, twice the area moved such an energy by about 0.04 eV on average (3 to 6% of the mean size), and by 0.2 eV at most. The lab check above isn't of these energies.", "sort": "in place of Ir", "distance_from_the_boundary's_plane_A": 3.52, "segregation_energy_eV": {"r²SCAN": -0.07, "PBEsol": -0.06, "RPBE": -0.06}}, "by_coverage": [{"guests_per_nm2": 1.07, "guests'_spacing_along_their_rows_and_between_those_A": [9.8, 9.5], "doubts": ["Some of these results are doubtful; see the notes after them."], "results": {"r²SCAN": {"specific_resistance_fOhm_m2": 0.802, "conductance_per_fOhm_m2": 0.7742, "perfect_crystal's_ballistic_conductance_per_fOhm_m2": 2.04, "percent_of_channels_reflected": 62.1, "program's_estimate_of_the_k_sum's_error_in_the_conductance_percent": 0.8}, "PBEsol": {"specific_resistance_fOhm_m2": 0.799, "conductance_per_fOhm_m2": 0.7781, "perfect_crystal's_ballistic_conductance_per_fOhm_m2": 2.06, "percent_of_channels_reflected": 62.2, "program's_estimate_of_the_k_sum's_error_in_the_conductance_percent": 0.9}, "LAK": {"specific_resistance_fOhm_m2": 0.833, "conductance_per_fOhm_m2": 0.7521, "perfect_crystal's_ballistic_conductance_per_fOhm_m2": 2.01, "percent_of_channels_reflected": 62.6, "program's_estimate_of_the_k_sum's_error_in_the_conductance_percent": 0.8}, "PBEsol+SOC": {"specific_resistance_fOhm_m2": 0.834, "conductance_per_fOhm_m2": 0.7427, "perfect_crystal's_ballistic_conductance_per_fOhm_m2": 1.95, "percent_of_channels_reflected": 62.0, "program's_estimate_of_the_k_sum's_error_in_the_conductance_percent": 0.9}}, "clean_boundary's_specific_resistance_fOhm_m2": {"r²SCAN": 0.789, "PBEsol": 0.784, "LAK": 0.82, "PBEsol+SOC": 0.826}, "added_resistance_fOhm_m2": {"r²SCAN": 0.013, "PBEsol": 0.015, "LAK": 0.013, "PBEsol+SOC": 0.008}, "added_as_percent_of_the_clean": {"r²SCAN": 2, "PBEsol": 2, "LAK": 2, "PBEsol+SOC": 1}, "agreement": "The change is within our margin of 3% in every method.", "in_r²SCAN": {"guest's_neighbours_within_1.25_times_its_shortest_bonds_A": {"Ir": [2.63, 2.63, 2.7, 2.71, 2.71, 2.71, 2.71, 2.72, 2.72, 2.72, 2.72, 2.74]}, "widening_over_the_clean_boundary_A": -0.01, "grains'_slide_from_the_start_A": 0.0, "largest_change_in_a_distance_under_3.5_A_from_the_start_A": 0.0, "guest's_Bader_charge_e": 0.42}, "notes_on_the_results": {"doubts": ["In r²SCAN and PBEsol and LAK and PBEsol+SOC this cell or the clean one lacks the second, refined self-consistent run, so their difference is less sure.", "In the transmission's longer slab r²SCAN leaves a force of 0.10 eV/Å on a relaxed atom."]}}, {"guests_per_nm2": 4.28, "guests'_spacing_along_their_rows_and_between_those_A": [3.8, 6.1], "doubts": ["Some of these results are doubtful; see the notes after them."], "results": {"r²SCAN": {"specific_resistance_fOhm_m2": 0.837, "conductance_per_fOhm_m2": 0.7539, "perfect_crystal's_ballistic_conductance_per_fOhm_m2": 2.04, "percent_of_channels_reflected": 63.1, "program's_estimate_of_the_k_sum's_error_in_the_conductance_percent": 0.8}, "PBEsol": {"specific_resistance_fOhm_m2": 0.832, "conductance_per_fOhm_m2": 0.7586, "perfect_crystal's_ballistic_conductance_per_fOhm_m2": 2.06, "percent_of_channels_reflected": 63.1, "program's_estimate_of_the_k_sum's_error_in_the_conductance_percent": 0.8}, "LAK": {"specific_resistance_fOhm_m2": 0.867, "conductance_per_fOhm_m2": 0.7338, "perfect_crystal's_ballistic_conductance_per_fOhm_m2": 2.02, "percent_of_channels_reflected": 63.6, "program's_estimate_of_the_k_sum's_error_in_the_conductance_percent": 0.8}, "PBEsol+SOC": {"specific_resistance_fOhm_m2": 0.863, "conductance_per_fOhm_m2": 0.7265, "perfect_crystal's_ballistic_conductance_per_fOhm_m2": 1.95, "percent_of_channels_reflected": 62.7, "program's_estimate_of_the_k_sum's_error_in_the_conductance_percent": 0.9}}, "clean_boundary's_specific_resistance_fOhm_m2": {"r²SCAN": 0.789, "PBEsol": 0.784, "LAK": 0.82, "PBEsol+SOC": 0.826}, "added_resistance_fOhm_m2": {"r²SCAN": 0.048, "PBEsol": 0.048, "LAK": 0.047, "PBEsol+SOC": 0.038}, "added_as_percent_of_the_clean": {"r²SCAN": 6, "PBEsol": 6, "LAK": 6, "PBEsol+SOC": 5}, "agreement": "All 4 methods with a value have it raise the resistance, by 5% to 6%.", "in_r²SCAN": {"guest's_neighbours_within_1.25_times_its_shortest_bonds_A": {"Ir": [2.63, 2.63, 2.7, 2.71, 2.71, 2.71, 2.71, 2.72, 2.72, 2.72, 2.72, 2.74]}, "widening_over_the_clean_boundary_A": -0.02, "grains'_slide_from_the_start_A": 0.02, "largest_change_in_a_distance_under_3.5_A_from_the_start_A": 0.04, "guest's_Bader_charge_e": 0.42}, "notes_on_the_results": {"doubts": ["In r²SCAN and PBEsol and LAK and PBEsol+SOC this cell or the clean one lacks the second, refined self-consistent run, so their difference is less sure.", "In the transmission's longer slab r²SCAN leaves a force of 0.10 eV/Å on a relaxed atom."]}}], "the_boundary": {"about": "In r²SCAN, for the clean boundary in the periodic bicrystal. A bond joins atoms within 3.28 Å. An atom is disturbed if its neighbours lie, as a root mean square, over a tenth of the shortest bond from their places in either grain.", "lattice_constants_A": [3.845, 3.845, 3.845], "energy_J_m2": 1.66, "excess_volume_A3_per_A2": 0.41, "repeat's_area_A2": 23.4, "the_boundary's_plane_is": "a glide plane", "disturbed_atoms_per_nm2": 34.2, "net_bonds_missing_per_nm2": 25.7, "shortest_distances_A": {"bicrystal": {"Ir–Ir": 2.5}, "bulk": {"Ir–Ir": 2.72}}}, "structure_at_4.28_guests_per_nm2": {"guest's_place_among_the_atoms_between_counted_from_0": 10, "repeat_in_the_plane_A": [[3.845, 0.0, 0.0], [0.0, 6.0794, 0.0]], "lower_crystal": {"fills_the_heights_below_A": 3.853, "vectors_A": [[-3.845, 0.0, 0.0], [0.0, -6.0794, 0.0], [1.9225, -1.8238, 0.6079]], "atoms_A": [["Ir", 2.883, 2.431, 6.589]]}, "atoms_between_A": [["Ir", 2.883, 3.645, 4.16], ["Ir", 0.96, 1.826, 4.761], ["Ir", 2.883, -0.003, 5.369], ["Ir", 0.96, 4.252, 5.981], ["Ir", 2.883, 2.416, 6.59], ["Ir", 0.96, 0.609, 7.186], ["Ir", 2.883, 4.843, 7.812], ["Ir", 0.961, 3.04, 8.43], ["Ir", 2.883, 1.22, 9.019], ["Ir", 0.96, 5.457, 9.59], ["Ru", 2.883, 3.661, 10.251], ["Ir", 0.961, 1.826, 10.851], ["Ir", 2.883, 0.009, 11.447], ["Ir", 0.96, 4.247, 11.947], ["Ir", 2.883, 2.455, 12.665], ["Ir", 0.961, 0.509, 13.17], ["Ir", 0.961, 3.536, 14.355], ["Ir", 2.883, 5.474, 14.851], ["Ir", 0.961, 1.2, 15.575], ["Ir", 2.883, 3.049, 16.08], ["Ir", 0.961, 4.843, 16.672], ["Ir", 2.883, 0.614, 17.299], ["Ir", 0.961, 2.426, 17.949], ["Ir", 2.883, 4.241, 18.523], ["Ir", 0.961, -0.011, 19.117], ["Ir", 2.883, 1.806, 19.739], ["Ir", 0.961, 3.643, 20.361], ["Ir", 2.883, 5.45, 20.946], ["Ir", 0.961, 1.204, 21.565], ["Ir", 2.883, 3.026, 22.17], ["Ir", 0.961, 4.855, 22.786], ["Ir", 2.883, 0.595, 23.381]], "upper_crystal": {"fills_the_heights_above_A": 23.691, "vectors_A": [[3.845, 0.0, 0.0], [0.0, 6.0794, 0.0], [-1.9225, 1.8238, 0.6079]], "atoms_A": [["Ir", 0.961, 3.637, 20.347]]}}, "run_times": ["r²SCAN relaxation between two leads, in our DFT code (56 atoms): 14 s on one H200.", "r²SCAN relaxation of a bicrystal and its third vector, in our DFT code, 2 runs (176 atoms): 140 to 653 s each on 32 vCPUs (AMD EPYC 9755).", "r²SCAN relaxation between two leads, in our DFT code, 2 runs (56 to 224 atoms): 15 to 41 s each on one H100.", "r²SCAN transmission in our DFT code, 2 runs (82 to 328 atoms): 84 to 599 s each on one H100.", "PBEsol transmission in our DFT code, 3 runs (82 to 328 atoms): 34 to 456 s each on one H100.", "LAK transmission in our DFT code, 2 runs (82 to 328 atoms): 85 to 613 s each on one H100.", "transmission in our DFT code, with no result as it ran out of memory: 189 s on one H100.", "PBEsol+SOC transmission in our DFT code, in which at least one calculation stopped for want of memory: 2 s on 32 vCPUs (AMD EPYC).", "PBEsol+SOC transmission in our DFT code, 3 runs (82 to 328 atoms): 105 to 5,689 s each on one H100.", "r²SCAN transmission in our DFT code (82 atoms): 663 s on 32 vCPUs (AMD EPYC 9755).", "LAK transmission in our DFT code (82 atoms): 2,037 s on 32 vCPUs (Intel Xeon).", "r²SCAN relaxation of a bicrystal and its third vector, in our DFT code, 2 runs (44 atoms): 36 to 333 s each on 16 vCPUs (Intel Xeon)."]}